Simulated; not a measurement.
{"material": "amorphous SiO₂/largely crystalline HfO₂ with an oxide layer of 75% Y and 25% Gd", "family": "dipole layers between amorphous silica and largely crystalline hafnia", "design": {"dopant": "Y", "codopant": "Gd", "share": 25}, "added_cations_1e14_per_cm2": {"Gd": 1.81, "Y": 5.44}, "method": "Learned potentials made this structure. NEP89 quenched the two films, and PET-MAD relaxed them, and then, with every mass set to 25 u, melted the middle of the stack at 5000 K, held it at 3200 K for 4.5 ps, cooled it to 1400 K in 9 ps and then to 100 K, and relaxed it. r²SCAN in VASP at 420 eV (PAW, Γ point, dipole correction) then relaxed it for up to 12 steps, towards 0.12 eV/Å. Atoms tagged 0 stayed where the potentials put them, and those tagged 2 moved as one body. A threshold shift is the vacuum step of a blank, which is the same stack with a layer of HfO₂, less this stack's. The learned potential is poor for open 4f shells, so it melted Y in place of Gd, and only the DFT relaxation tells the two apart. There Gd is trivalent, with its 4f electrons held in the core, so their levels are left out of the gap. Our DFT code has no PAW file of Eu, Gd or Yb with 4f in the core, so VASP calculated these cells. The undoped ones are our DFT code's.", "check_against_measurements": "This method missed its check: for six elements, differences between mean shifts were 0.32 V off, where 0.25 was allowed and predicting no change gives 0.44. That supports a large change's direction, and not its size. The other quantities are unchecked. Measured with Gd alone, in other stacks: about −0.35 V from a cap of unknown dose, though +0.11 V without the gate's silicon overlayer (Caraveo-Frescas et al., Applied Physics Letters, 2012). Measured with Y alone, in other stacks: −0.14 V for 0.1 nm of its oxide, and −0.22 V for 0.7 nm (Zheng et al., IEEE Transactions on Electron Devices, 2022).", "limits": "There is no silicon channel, gate metal or fixed charge, and the layer was put at the interface by hand. The potentials have no explicit long-range electrostatics. PET-MAD's energies favour large dipoles more than r²SCAN's do, so it probably exaggerates differences between layers. The slab's free faces can set its gap. The melt's height is fixed by an assumed volume for each oxide, which the added thickness mostly repeats.", "note": "This is one small glass. Its step scatters from glass to glass by 0.6 to 1.2 V, depending on the layer, so only the mean of many is a prediction. A state's shares are of its weight inside VASP's PAW spheres, and another division would give other shares.", "zero_of_the_shifts": "The blank only adds HfO₂ to HfO₂, which should shift nothing, yet its vacuum step lies 0.26 ± 0.05 V from that of the stack with no layer, for an unknown cause. So the zero of these shifts is unsure by about that much, and those from the blank were mostly more negative than the measured ones.", "threshold_shift_of_all_cells_V": {"mean": -0.417, "standard_error": 0.066, "cells": 128, "mean_from_the_stack_with_no_layer": -0.152}, "r2SCAN": {"vacuum_step_hafnia_less_silica_eV": -1.818, "slab_gap_eV": 4.426, "highest_filled_state_shares": {"Si": 0.0, "O": 0.97, "Hf": 0.01, "Gd": 0.0, "Y": 0.02}, "lowest_empty_state_shares": {"Si": 0.0, "O": 0.14, "Hf": 0.85, "Gd": 0.0, "Y": 0.0}, "threshold_shift_V": -0.114, "largest_force_left_eV_per_angstrom": 0.161, "dopants": {"Gd": {"effective_coordination_number": 6.05, "oxygen_bond_angstrom": 2.345, "share_of_its_oxygens_on_Si": 0.23, "share_of_its_oxygens_on_Hf": 0.77}, "Y": {"effective_coordination_number": 5.5, "oxygen_bond_angstrom": 2.272, "share_of_its_oxygens_on_Si": 0.56, "share_of_its_oxygens_on_Hf": 0.63}}, "Si_O_Si_bridges": 39, "oxygens_on_one_Si": 18, "O_O_bonds": 0}, "structure_from_the_learned_potentials": {"cell_angstrom": [10.5, 10.5, 29.0], "elements": "Si O O O O Si Si O O O Si O Si O O Si Si O Si Si O O O O O O O Si O O Si O O O O O O O Si O Si Si O O Si O Si O O O O Si O O O O Si O O O Si O O Si O O Si O O Si Si Si O Hf Hf O O O O O O O O Hf O Hf O O O O O Hf O Hf O Hf O O O O O Hf Hf O O Hf Hf O O O O O Hf Hf O O O O Hf Hf O O O O Hf Hf O O O O Hf Hf O O Hf Hf O Hf Hf O O O Hf O Gd O O Y O Gd Y O O Y O O Y O O Y O O Y O", "tags": "00000101101101110010101010110010110000110110010101101101111000011010010022122212111111222121212112212111221211122211112212211211122222211221221111111111111111111111", "positions_angstrom": [[2.89, 8.423, 5.825], [7.888, 6.806, 6.174], [8.286, 2.009, 7.152], [9.665, 8.575, 5.677], [4.387, 8.602, 5.25], [9.982, 1.61, 15.51], [6.776, 9.222, 8.707], [4.428, 3.569, 9.839], [4.557, 6.182, 10.498], [8.072, 8.752, 7.843], [10.273, 9.146, 15.971], [0.87, 5.871, 13.29], [1.938, 3.24, 6.892], [7.394, 10.454, 9.513], [4.431, 7.652, 15.779], [9.363, 5.36, 9.926], [1.843, 8.073, 8.366], [3.144, 2.26, 6.413], [10.489, 6.857, 12.289], [1.388, 6.0, 6.367], [6.277, 1.934, 10.589], [4.971, 0.527, 5.66], [1.046, 8.157, 12.338], [1.742, 9.541, 5.468], [8.123, 4.982, 10.85], [8.966, 5.626, 8.362], [10.254, 6.528, 10.708], [5.462, 6.436, 15.45], [0.643, 9.047, 7.825], [0.4, 2.81, 6.588], [10.381, 1.141, 10.265], [2.182, 4.626, 6.129], [2.454, 10.343, 12.12], [10.416, 4.141, 9.866], [7.006, 9.18, 5.415], [5.868, 2.868, 6.104], [1.496, 6.551, 7.899], [10.315, 5.756, 6.07], [1.578, 9.303, 11.242], [5.933, 8.312, 9.767], [8.16, 8.385, 6.249], [7.423, 0.798, 10.886], [8.932, 1.427, 10.969], [10.125, 0.452, 6.198], [8.85, 5.644, 6.738], [1.111, 2.143, 10.739], [0.329, 9.528, 6.287], [2.108, 8.444, 9.929], [4.987, 1.571, 8.164], [0.276, 10.138, 10.718], [4.175, 8.321, 12.012], [9.874, 1.693, 7.169], [9.855, 0.006, 15.114], [6.976, 10.427, 12.183], [2.157, 7.042, 5.39], [6.519, 7.386, 12.058], [5.258, 7.565, 11.056], [2.404, 4.509, 10.924], [9.053, 7.088, 12.977], [5.635, 9.435, 7.58], [4.702, 1.822, 6.571], [6.578, 3.609, 8.466], [3.113, 8.473, 7.442], [4.046, 4.694, 10.929], [0.913, 1.662, 16.274], [1.97, 3.516, 8.477], [1.412, 3.598, 9.994], [10.328, 1.296, 8.654], [8.047, 4.34, 6.274], [5.585, 2.626, 9.284], [7.188, 3.207, 6.996], [5.518, 9.542, 5.967], [3.447, 2.11, 21.922], [10.446, 0.639, 23.316], [1.587, 7.271, 17.414], [6.943, 2.109, 21.927], [5.192, 4.597, 23.692], [5.198, 7.038, 23.743], [5.214, 8.898, 20.058], [5.199, 9.846, 23.688], [5.38, 2.73, 16.094], [5.041, 5.843, 19.542], [4.504, 0.335, 17.941], [3.37, 9.573, 19.459], [5.926, 9.765, 14.782], [0.125, 9.769, 19.576], [10.444, 4.637, 21.735], [10.441, 7.361, 21.93], [10.452, 9.888, 21.731], [2.498, 3.429, 14.537], [1.699, 9.844, 23.686], [4.512, 3.5, 14.197], [3.444, 4.638, 21.737], [3.421, 4.652, 19.605], [10.445, 2.112, 21.929], [6.991, 9.528, 19.36], [1.681, 8.482, 20.04], [3.445, 7.358, 21.933], [8.693, 4.597, 23.691], [0.138, 9.326, 17.561], [6.949, 7.357, 21.924], [7.31, 3.844, 15.96], [4.507, 9.606, 16.197], [9.978, 1.064, 19.115], [1.699, 1.785, 23.739], [3.448, 0.639, 23.314], [5.235, 2.238, 18.072], [8.691, 7.041, 23.75], [3.245, 10.167, 14.851], [4.388, 5.54, 14.644], [8.56, 3.531, 20.13], [3.451, 9.883, 21.732], [6.945, 5.891, 23.319], [8.693, 3.227, 22.218], [5.224, 3.243, 20.012], [1.91, 6.018, 15.929], [10.23, 3.583, 18.023], [10.191, 6.746, 17.772], [6.944, 0.641, 23.318], [8.694, 8.477, 22.215], [3.472, 3.226, 18.116], [1.692, 4.593, 23.691], [8.699, 9.85, 23.683], [3.094, 8.674, 17.698], [8.225, 6.833, 17.077], [1.694, 8.474, 22.215], [8.944, 8.254, 15.708], [7.031, 0.958, 18.751], [6.944, 3.521, 18.033], [5.193, 1.79, 23.745], [5.194, 3.229, 22.217], [5.198, 8.475, 22.216], [1.689, 7.036, 23.745], [6.946, 9.887, 21.734], [10.44, 5.889, 23.321], [8.658, 2.353, 18.542], [8.793, 8.895, 20.03], [1.696, 3.227, 22.215], [3.442, 5.889, 23.322], [6.679, 3.86, 14.123], [8.693, 1.79, 23.744], [6.946, 4.635, 21.736], [6.701, 4.846, 19.682], [8.141, 5.972, 18.951], [10.352, 5.164, 19.474], [7.05, 8.412, 17.754], [8.637, 2.156, 16.316], [7.645, 8.686, 13.73], [1.678, 3.572, 20.123], [2.017, 1.373, 13.896], [4.73, 10.284, 12.908], [2.044, 5.907, 18.843], [10.28, 2.503, 14.198], [7.212, 5.471, 12.667], [8.836, 5.133, 15.859], [6.752, 6.917, 14.605], [1.469, 2.221, 18.35], [4.102, 1.787, 13.294], [6.283, 5.649, 16.654], [2.546, 7.234, 14.18], [1.108, 8.393, 15.449], [4.796, 4.418, 12.33], [0.594, 4.514, 15.024], [1.955, 0.453, 19.467]]}, "structure_after_r2SCAN": {"cell_angstrom": [10.5, 10.5, 29.0], "elements": "Si O O O O Si Si O O O Si O Si O O Si Si O Si Si O O O O O O O Si O O Si O O O O O O O Si O Si Si O O Si O Si O O O O Si O O O O Si O O O Si O O Si O O Si O O Si Si Si O Hf Hf O O O O O O O O Hf O Hf O O O O O Hf O Hf O Hf O O O O O Hf Hf O O Hf Hf O O O O O Hf Hf O O O O Hf Hf O O O O Hf Hf O O O O Hf Hf O O Hf Hf O Hf Hf O O O Hf O Gd O O Y O Gd Y O O Y O O Y O O Y O O Y O", "tags": "00000101101101110010101010110010110000110110010101101101111000011010010022122212111111222121212112212111221211122211112212211211122222211221221111111111111111111111", "positions_angstrom": [[2.89, 8.423, 5.825], [7.888, 6.806, 6.174], [8.286, 2.009, 7.152], [9.665, 8.575, 5.677], [4.387, 8.602, 5.25], [9.968, 1.63, 15.087], [6.776, 9.222, 8.707], [4.368, 3.614, 9.691], [4.49, 6.254, 10.328], [8.072, 8.752, 7.843], [10.341, 9.187, 15.562], [0.855, 5.888, 13.102], [1.938, 3.24, 6.892], [7.4, 10.507, 9.438], [4.432, 7.7, 15.482], [9.388, 5.37, 9.895], [1.843, 8.073, 8.366], [3.144, 2.26, 6.413], [10.505, 6.918, 12.156], [1.388, 6.0, 6.367], [6.228, 1.96, 10.562], [4.971, 0.527, 5.66], [1.057, 8.208, 12.23], [1.742, 9.541, 5.468], [8.156, 5.023, 10.83], [8.966, 5.626, 8.362], [10.302, 6.568, 10.577], [5.476, 6.483, 15.254], [0.643, 9.047, 7.825], [0.4, 2.81, 6.588], [10.361, 1.182, 10.256], [2.182, 4.626, 6.129], [2.536, 10.382, 11.872], [10.395, 4.116, 9.851], [7.006, 9.18, 5.415], [5.868, 2.868, 6.104], [1.496, 6.551, 7.899], [10.315, 5.756, 6.07], [1.569, 9.342, 11.143], [5.903, 8.417, 9.833], [8.16, 8.385, 6.249], [7.415, 0.86, 10.803], [8.91, 1.507, 10.923], [10.125, 0.452, 6.198], [8.85, 5.644, 6.738], [1.109, 2.162, 10.766], [0.329, 9.528, 6.287], [2.128, 8.452, 9.897], [4.987, 1.571, 8.164], [0.233, 10.172, 10.709], [4.1, 8.202, 12.073], [9.874, 1.693, 7.169], [9.9, 0.025, 14.657], [6.986, 10.462, 12.077], [2.157, 7.042, 5.39], [6.457, 7.344, 12.043], [5.206, 7.549, 11.04], [2.382, 4.568, 10.855], [9.062, 7.2, 12.796], [5.635, 9.435, 7.58], [4.702, 1.822, 6.571], [6.578, 3.609, 8.466], [3.113, 8.473, 7.442], [4.018, 4.755, 10.765], [0.896, 1.657, 15.862], [1.97, 3.516, 8.477], [1.399, 3.61, 9.979], [10.328, 1.296, 8.654], [8.047, 4.34, 6.274], [5.554, 2.651, 9.254], [7.188, 3.207, 6.996], [5.518, 9.542, 5.967], [3.42, 2.141, 21.442], [10.419, 0.67, 22.836], [1.58, 7.319, 17.026], [6.915, 2.14, 21.447], [5.164, 4.628, 23.212], [5.17, 7.069, 23.263], [5.188, 8.909, 19.616], [5.171, 9.877, 23.208], [5.366, 2.724, 15.75], [5.014, 5.834, 19.069], [4.466, 0.375, 17.633], [3.345, 9.622, 19.058], [5.912, 9.822, 14.551], [0.107, 9.805, 19.142], [10.416, 4.668, 21.255], [10.414, 7.392, 21.45], [10.424, 9.919, 21.251], [2.511, 3.511, 14.258], [1.672, 9.874, 23.206], [4.504, 3.536, 13.914], [3.417, 4.669, 21.257], [3.386, 4.684, 19.143], [10.417, 2.143, 21.449], [6.963, 9.537, 18.922], [1.646, 8.512, 19.59], [3.418, 7.389, 21.453], [8.665, 4.628, 23.211], [0.179, 9.368, 17.154], [6.922, 7.388, 21.444], [7.295, 3.793, 15.605], [4.468, 9.653, 15.907], [9.983, 1.098, 18.681], [1.672, 1.816, 23.259], [3.42, 0.67, 22.834], [5.22, 2.258, 17.705], [8.663, 7.072, 23.27], [3.252, 10.281, 14.572], [4.505, 5.598, 14.332], [8.564, 3.551, 19.662], [3.424, 9.914, 21.252], [6.918, 5.922, 22.839], [8.666, 3.258, 21.738], [5.202, 3.27, 19.579], [2.018, 6.032, 15.638], [10.21, 3.6, 17.488], [10.178, 6.734, 17.22], [6.916, 0.672, 22.838], [8.667, 8.508, 21.735], [3.458, 3.253, 17.686], [1.665, 4.624, 23.211], [8.671, 9.881, 23.203], [3.073, 8.719, 17.318], [8.18, 6.864, 16.58], [1.667, 8.505, 21.735], [8.974, 8.35, 15.375], [7.041, 0.953, 18.31], [6.938, 3.479, 17.648], [5.165, 1.821, 23.265], [5.166, 3.26, 21.737], [5.17, 8.506, 21.736], [1.661, 7.067, 23.265], [6.918, 9.918, 21.254], [10.413, 5.92, 22.841], [8.653, 2.342, 18.102], [8.769, 8.927, 19.574], [1.668, 3.258, 21.735], [3.414, 5.92, 22.842], [6.671, 3.783, 13.796], [8.665, 1.821, 23.264], [6.919, 4.666, 21.256], [6.689, 4.876, 19.198], [8.123, 5.992, 18.47], [10.317, 5.189, 18.994], [7.016, 8.418, 17.333], [8.606, 2.108, 15.906], [7.651, 8.816, 13.548], [1.653, 3.591, 19.66], [1.982, 1.477, 13.522], [4.714, 10.342, 12.7], [2.009, 5.952, 18.457], [10.264, 2.591, 13.831], [7.388, 5.54, 12.674], [8.75, 5.127, 15.344], [6.879, 7.041, 14.626], [1.469, 2.225, 17.912], [4.108, 1.856, 12.978], [6.248, 5.571, 16.397], [2.67, 7.21, 13.836], [1.16, 8.395, 15.078], [4.787, 4.466, 12.124], [0.596, 4.555, 14.855], [1.919, 0.48, 19.065]]}, "run_times": ["melt and quench of 2 cells with the learned potential PET-MAD, 64 runs (164 atoms): 2,762 to 4,802 s each on 4 vCPUs (AMD EPYC, Intel Xeon).", "r²SCAN relaxation in VASP, 128 runs (164 atoms): 996 to 7,577 s each on 16 vCPUs (AMD EPYC, Intel Xeon).", "HSE06 single point in VASP, 4 runs (164 atoms): 1,537 to 2,194 s each on 16 vCPUs (AMD EPYC, Intel Xeon)."]}